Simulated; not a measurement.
{"material": "amorphous Hf₇₁Ta₁₂Al₁₀Zr₇ oxide", "family": "amorphous high-κ oxides", "design": {"base": "Hf", "second": "Al", "second_percent": 10, "third": "Ta", "third_percent": 12, "fourth": "Zr", "fourth_percent": 7, "nitrogen": 0}, "nominal_atomic_percent": {"Al": 3.32, "Hf": 23.59, "O": 66.78, "Ta": 3.99, "Zr": 2.33}, "method": "One cell of this glass, which learned potentials quenched from the melt and DFT then relaxed. One cell's values scatter about the glass's. Springs kept the hot anions from pairing. So fast a quench leaves more disorder than a real glass has, and the composition may really crystallise or unmix. VASP then calculated the cells in r²SCAN+rVV10 at one k-point, without spin. A cell counts as relaxed if no force is over 0.15 eV/Å. A learned potential proposes how the ions follow a strain or a field, and directions in which it slides are pinned. That can leave one cell's modulus a fifth too high. The moduli are Voigt's averages, an upper bound. Neighbours are counted within 1.32 times the cation's usual distance to its three nearest anions, and their means are over the cations. The mean bond length averages each kind of bond's median. The formation energy is from the elements' crystals and molecules, whose runs had their own cutoff and k-meshes, with no correction. The electrons' responses are plain r²SCAN's. The spectrum is of independent electrons on a finer mesh, with the empty bands raised by HSE06's shift. Tauc's line is fitted where α is 30,000 to 200,000 per cm, and no gap is given where it ends well below the cells' lowest transitions. The index is at 633 nm, from ε∞ in a finite field, with that spectrum's dispersion.", "check_against_measurements": {"summary": "Against measurements on dense films and bulk glasses of oxides and oxynitrides, this method's mean error, and its root-mean-square error in a change, were: density 1% low and 5% (45 cases); Young's modulus 18% low and 21% (29 cases); index 1% high and 3% (34 cases); dielectric constant κ 3% low and 37% (76 cases); Tauc gap 13% low and 23% (31 cases, and 1 with no value). Over amorphous materials of all sorts, they were 1% high and 2% for 50 bond lengths, and 1% high and 13% for 53 coordination numbers. No formation energy or thermal conductivity was compared.", "properties": {"density": {"bar": "met", "least_change_taken_as_resolved": "12%"}, "Young's modulus": {"bar": "missed, with an error in a change of 21% (23% among films), against a bar of 11% and 64% for predicting no change", "least_change_taken_as_resolved": "26%"}, "refractive index": {"bar": "missed, with an error in a change of 4.1% among films, against a bar of 3.5% and 19% for predicting no change", "least_change_taken_as_resolved": "7%"}, "dielectric constant κ": {"bar": "missed, with an error in a change of 37% (45% among films), against a bar of 15% and 90% for predicting no change", "least_change_taken_as_resolved": "57%"}, "Tauc gap": {"bar": "missed, with an error in a change of 23%, against a bar of 9% and 39% for predicting no change", "least_change_taken_as_resolved": "26%"}, "mean bond length": {"bar": "missed, with an error in a change of 2.7% among films, against a bar of 2% and 22% for predicting no change", "least_change_taken_as_resolved": "4%"}, "mean coordination number": {"bar": "missed, with an error in a change of 13% (15% among films), against a bar of 10% and 69% for predicting no change", "least_change_taken_as_resolved": "17%"}}}, "atoms_in_the_cell": {"Al": 4, "Hf": 23, "O": 66, "Ta": 4, "Zr": 2}, "density_g_per_cm3": 8.756, "youngs_modulus_gpa": 169.533, "mean_coordination": 6.333, "mean_bond_length_angstrom": 2.08, "formation_energy_ev_per_atom": -3.574, "bulk_modulus_gpa": 139.19, "shear_modulus_gpa": 65.356, "failures": [], "structure_from_the_learned_potential": {"cubic_cell_side_angstrom": 10.557, "positions_angstrom": {"Al": [[3.937, 4.814, 7.631], [9.281, 7.808, 4.531], [10.434, 0.038, 10.423], [5.792, 2.516, 8.027]], "Hf": [[3.129, 1.06, 7.24], [5.751, 10.42, 10.362], [0.077, 3.396, 6.357], [6.313, 6.465, 4.717], [8.505, 7.903, 9.503], [7.957, 9.991, 2.489], [8.635, 0.356, 8.076], [0.717, 5.343, 9.011], [6.337, 2.795, 1.803], [7.804, 2.089, 5.265], [3.916, 8.315, 7.861], [3.725, 0.701, 3.239], [6.297, 9.675, 5.431], [0.585, 8.482, 7.469], [1.173, 3.294, 2.845], [0.382, 0.397, 5.497], [2.887, 1.478, 0.315], [2.567, 8.147, 0.391], [3.51, 8.472, 4.427], [3.672, 5.512, 2.796], [3.986, 4.395, 10.492], [0.949, 9.804, 2.523], [6.126, 6.866, 1.429]], "O": [[5.204, 7.887, 5.709], [0.793, 5.278, 6.999], [9.63, 1.434, 9.712], [7.539, 2.204, 8.549], [4.923, 7.227, 3.182], [1.537, 10.223, 0.387], [9.163, 7.244, 0.664], [3.896, 6.561, 0.838], [3.636, 1.42, 5.158], [6.714, 8.812, 1.386], [5.042, 2.207, 3.252], [6.171, 2.638, 6.173], [6.966, 0.865, 1.324], [8.063, 4.752, 8.516], [6.045, 5.307, 6.444], [0.185, 7.478, 5.633], [8.817, 3.831, 5.576], [9.92, 9.496, 3.874], [7.443, 7.485, 7.719], [4.95, 9.879, 3.989], [10.433, 3.508, 8.379], [9.455, 1.603, 6.525], [5.271, 4.737, 1.532], [2.952, 3.731, 3.644], [6.756, 6.656, 10.068], [10.099, 7.007, 8.507], [9.668, 9.668, 6.638], [9.858, 6.676, 3.206], [2.993, 9.113, 2.416], [5.152, 4.901, 4.116], [1.602, 10.193, 7.011], [2.707, 4.794, 8.913], [0.929, 7.992, 1.745], [4.302, 0.33, 1.202], [4.617, 6.481, 8.182], [2.381, 3.389, 0.764], [7.775, 3.473, 0.546], [2.367, 1.425, 9.028], [1.975, 10.042, 4.375], [2.162, 8.25, 8.874], [7.198, 0.318, 6.678], [3.19, 5.074, 6.022], [0.104, 1.974, 4.13], [7.471, 9.748, 9.37], [9.697, 10.352, 1.454], [7.557, 3.173, 3.458], [8.302, 6.357, 5.161], [7.262, 5.982, 2.798], [2.537, 7.729, 6.355], [10.024, 4.782, 10.477], [0.618, 4.606, 4.611], [7.519, 8.507, 4.242], [4.429, 8.935, 9.82], [4.388, 9.958, 6.775], [2.519, 6.796, 3.927], [1.936, 1.322, 2.291], [9.991, 9.472, 9.135], [10.002, 4.268, 2.269], [7.378, 0.49, 4.092], [4.759, 2.598, 0.316], [1.354, 6.52, 10.532], [5.141, 1.019, 8.799], [1.679, 5.303, 2.172], [5.366, 4.204, 8.842], [1.486, 2.021, 6.346], [4.042, 2.988, 7.228]], "Ta": [[8.819, 3.326, 9.594], [6.606, 5.888, 8.152], [1.575, 6.071, 5.456], [0.024, 6.138, 1.458]], "Zr": [[8.802, 4.86, 3.786], [4.405, 3.294, 5.128]]}}, "structure_relaxed_by_dft": {"cubic_cell_side_angstrom": 10.541, "positions_angstrom": {"Al": [[3.946, 4.816, 7.604], [9.26, 7.789, 4.526], [10.427, 0.037, 10.403], [5.789, 2.506, 8.022]], "Hf": [[3.125, 1.064, 7.224], [5.749, 10.386, 10.37], [0.078, 3.393, 6.349], [6.296, 6.457, 4.715], [8.486, 7.894, 9.487], [7.946, 9.974, 2.489], [8.629, 0.364, 8.065], [0.72, 5.335, 8.995], [6.323, 2.801, 1.805], [7.792, 2.08, 5.264], [3.915, 8.3, 7.838], [3.72, 0.708, 3.233], [6.281, 9.666, 5.434], [0.582, 8.473, 7.46], [1.178, 3.289, 2.813], [0.381, 0.395, 5.478], [2.897, 1.486, 0.297], [2.565, 8.139, 0.375], [3.502, 8.455, 4.398], [3.664, 5.499, 2.788], [3.972, 4.415, 10.463], [0.947, 9.788, 2.509], [6.124, 6.842, 1.431]], "O": [[5.176, 7.878, 5.708], [0.776, 5.29, 6.989], [9.625, 1.439, 9.708], [7.536, 2.206, 8.532], [4.918, 7.22, 3.175], [1.545, 10.189, 0.379], [9.119, 7.225, 0.675], [3.887, 6.537, 0.83], [3.631, 1.409, 5.159], [6.704, 8.799, 1.385], [5.054, 2.2, 3.27], [6.165, 2.637, 6.175], [6.96, 0.863, 1.334], [8.055, 4.751, 8.508], [5.99, 5.293, 6.437], [0.178, 7.486, 5.625], [8.809, 3.818, 5.568], [9.895, 9.474, 3.862], [7.424, 7.488, 7.703], [4.936, 9.865, 3.987], [10.424, 3.503, 8.369], [9.45, 1.602, 6.511], [5.275, 4.736, 1.533], [2.957, 3.698, 3.623], [6.737, 6.645, 10.046], [10.083, 7.005, 8.51], [9.65, 9.663, 6.627], [9.848, 6.661, 3.212], [2.989, 9.094, 2.395], [5.141, 4.896, 4.105], [1.614, 10.174, 6.978], [2.705, 4.796, 8.875], [0.924, 7.971, 1.742], [4.305, 0.339, 1.208], [4.604, 6.471, 8.188], [2.352, 3.392, 0.732], [7.763, 3.479, 0.558], [2.331, 1.412, 9.004], [1.982, 10.023, 4.354], [2.157, 8.232, 8.848], [7.188, 0.33, 6.678], [3.175, 5.064, 6.006], [0.101, 1.949, 4.103], [7.461, 9.737, 9.361], [9.684, 10.33, 1.443], [7.55, 3.158, 3.455], [8.286, 6.336, 5.171], [7.255, 5.969, 2.805], [2.534, 7.712, 6.341], [10.008, 4.778, 10.466], [0.63, 4.579, 4.597], [7.498, 8.478, 4.241], [4.417, 8.911, 9.81], [4.411, 9.956, 6.791], [2.511, 6.777, 3.916], [1.94, 1.318, 2.261], [9.976, 9.466, 9.113], [9.986, 4.258, 2.262], [7.363, 0.477, 4.099], [4.739, 2.618, 0.334], [1.354, 6.511, 10.516], [5.127, 1.026, 8.826], [1.687, 5.289, 2.17], [5.366, 4.193, 8.836], [1.49, 2.026, 6.32], [4.037, 2.986, 7.226]], "Ta": [[8.817, 3.32, 9.588], [6.594, 5.878, 8.144], [1.56, 6.066, 5.442], [0.022, 6.131, 1.455]], "Zr": [[8.787, 4.842, 3.784], [4.397, 3.29, 5.12]]}}, "run_times": ["melt and quench on the learned potential PET-MAD-S 1.6 (with VASP's single points, to correct its pressure), 6 runs (99 to 102 atoms): 4,943 to 7,853 s each on 4 vCPUs (AMD EPYC, Intel Xeon).", "r²SCAN+rVV10 relaxation in VASP, 6 runs (99 to 102 atoms): 320 to 945 s each on 16 vCPUs (AMD EPYC, Intel Xeon).", "r²SCAN response to a field in VASP, 4 runs (99 to 102 atoms): 1,282 to 1,890 s each on 16 vCPUs (AMD EPYC).", "r²SCAN+rVV10 force constants in VASP, 4 runs (99 to 102 atoms): 524 to 730 s each on 16 vCPUs (AMD EPYC, Intel Xeon).", "r²SCAN+rVV10 elastic constants in VASP, 6 runs (99 to 102 atoms): 783 to 1,271 s each on 16 vCPUs (AMD EPYC, Intel Xeon).", "HSE06 levels in VASP, 4 runs (99 to 102 atoms): 215 to 386 s each on 16 vCPUs (AMD EPYC).", "r²SCAN optical spectrum in VASP, 4 runs (99 to 102 atoms): 585 to 739 s each on 16 vCPUs (AMD EPYC, Intel Xeon)."]}